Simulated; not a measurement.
{"series": "Ions by the loss of OMe from HfCl₃₋ₙ(OMe)ₙ, in the gas", "what_changes": "the number of Cl ligands that OMe replaces, n", "about": "These values are gathered from the members' own records, and the series may have further members that aren't given here. A pair of members is compared in the methods that have both. The methods disagree on it if two put it in opposite orders, each by more than any stated margin, and it's otherwise too close to tell if one is within that margin. Signs are counted likewise. A percentage is null where the mean size is within the margin. Agreement between methods doesn't show that they're right.", "quantities": [{"quantity": "the threshold at 0 K of dissociative attachment, with the electron on what is lost, in eV", "methods_and_checks": ["A threshold is the least energy that an electron has to bring for the parts at rest, with no barrier or resonance calculated, and a negative one means that the step gives out energy. Single points in PySCF, in a triple-zeta basis with diffuse functions (quadruple zeta for CCSD(T)), on ωB97X-D3(BJ) structures, with a shared spin–orbit shift and, unless the value is vertical, zero-point energy. A member may never have been made. Each ion has the lowest form that any start reached. Other isomers weren't searched for, and may lie lower. Thresholds of attachment aren't checked against measurements."], "members": [{"member": "e⁻ + HfCl2(OMe) → HfCl2 + OCH3⁻", "note": "In the reference determinant of CCSD(T), HfCl2 is a mixture of spins (⟨S²⟩ is 0.51, against 0.00 for a pure singlet), which makes CCSD(T) and B2GP-PLYP-D3(BJ) less sure.", "ωB97M-V": 3.62, "PBE0-D3(BJ)": 3.81, "r²SCAN-D4": 3.92, "B2GP-PLYP-D3(BJ)": 3.87, "CCSD(T)": 3.73}, {"member": "e⁻ + HfCl(OMe)2 → HfCl(OMe) + OCH3⁻", "ωB97M-V": 3.43, "PBE0-D3(BJ)": 3.69, "r²SCAN-D4": 3.78, "B2GP-PLYP-D3(BJ)": 3.59, "CCSD(T)": 3.45}, {"member": "e⁻ + Hf(OMe)3 → Hf(OMe)2 + OCH3⁻", "ωB97M-V": 3.25, "PBE0-D3(BJ)": 3.47, "r²SCAN-D4": 3.8, "B2GP-PLYP-D3(BJ)": 3.38, "CCSD(T)": 3.27}], "agreement": {"margin": 0.05, "all methods": {"on_each_member's_sign": {"agree": 3, "disagree": 0}, "on_each_pair's_order": {"agree": 2, "disagree": 0, "too_close_to_tell": 1}}, "PBE0-D3(BJ) against ωB97M-V": {"on_each_member's_sign": {"agree": 3, "disagree": 0}, "on_each_pair's_order": {"agree": 3, "disagree": 0}, "mean_difference": 0.223, "mean_absolute_difference_as_percent_of_the_mean_size": 6.5, "mean_absolute_difference_in_changes_between_members_as_percent_of_their_mean_size": 18.9}, "r²SCAN-D4 against ωB97M-V": {"on_each_member's_sign": {"agree": 3, "disagree": 0}, "on_each_pair's_order": {"agree": 2, "disagree": 0, "too_close_to_tell": 1}, "mean_difference": 0.4, "mean_absolute_difference_as_percent_of_the_mean_size": 11.7, "mean_absolute_difference_in_changes_between_members_as_percent_of_their_mean_size": 67.6}, "B2GP-PLYP-D3(BJ) against ωB97M-V": {"on_each_member's_sign": {"agree": 3, "disagree": 0}, "on_each_pair's_order": {"agree": 3, "disagree": 0}, "mean_difference": 0.18, "mean_absolute_difference_as_percent_of_the_mean_size": 5.2, "mean_absolute_difference_in_changes_between_members_as_percent_of_their_mean_size": 32.4}, "CCSD(T) against ωB97M-V": {"on_each_member's_sign": {"agree": 3, "disagree": 0}, "on_each_pair's_order": {"agree": 3, "disagree": 0}, "mean_difference": 0.05, "mean_absolute_difference_as_percent_of_the_mean_size": 1.5, "mean_absolute_difference_in_changes_between_members_as_percent_of_their_mean_size": 24.3}}}, {"quantity": "the threshold at 0 K of dissociative ionisation, in eV", "methods_and_checks": ["A threshold is the least energy that an electron has to bring for the parts at rest, with no barrier or resonance calculated, and a negative one means that the step gives out energy. Single points in PySCF, in a triple-zeta basis with diffuse functions (quadruple zeta for CCSD(T)), on ωB97X-D3(BJ) structures, with a shared spin–orbit shift and, unless the value is vertical, zero-point energy. A member may never have been made. Each ion has the lowest form that any start reached. Other isomers weren't searched for, and may lie lower. The check that follows covers only the members that are marked as within it. On 16 measured thresholds of dissociative ionisation (of halomethanes, three hydrides and three carbonyls), ωB97M-V is off by a mean of 0.25 eV (2.1%), which passes the limit of 3% that was set beforehand, as do its trends."], "members": [{"member": "e⁻ + HfCl2(OMe) → HfCl2⁺ + OCH3 + 2 e⁻", "ωB97M-V": 12.74, "PBE0-D3(BJ)": 12.58, "r²SCAN-D4": 12.66, "B2GP-PLYP-D3(BJ)": 12.83, "CCSD(T)": 12.89}, {"member": "e⁻ + HfCl(OMe)2 → HfCl(OMe)⁺ + OCH3 + 2 e⁻", "ωB97M-V": 11.87, "PBE0-D3(BJ)": 11.7, "r²SCAN-D4": 11.76, "B2GP-PLYP-D3(BJ)": 11.91, "CCSD(T)": 12.0}, {"member": "e⁻ + Hf(OMe)3 → Hf(OMe)2⁺ + OCH3 + 2 e⁻", "ωB97M-V": 11.03, "PBE0-D3(BJ)": 10.85, "r²SCAN-D4": 10.92, "B2GP-PLYP-D3(BJ)": 11.03, "CCSD(T)": 11.16}], "agreement": {"margin": 0.05, "all methods": {"on_each_member's_sign": {"agree": 3, "disagree": 0}, "on_each_pair's_order": {"agree": 3, "disagree": 0}}, "PBE0-D3(BJ) against ωB97M-V": {"on_each_member's_sign": {"agree": 3, "disagree": 0}, "on_each_pair's_order": {"agree": 3, "disagree": 0}, "mean_difference": -0.17, "mean_absolute_difference_as_percent_of_the_mean_size": 1.4, "mean_absolute_difference_in_changes_between_members_as_percent_of_their_mean_size": 1.2}, "r²SCAN-D4 against ωB97M-V": {"on_each_member's_sign": {"agree": 3, "disagree": 0}, "on_each_pair's_order": {"agree": 3, "disagree": 0}, "mean_difference": -0.1, "mean_absolute_difference_as_percent_of_the_mean_size": 0.8, "mean_absolute_difference_in_changes_between_members_as_percent_of_their_mean_size": 1.8}, "B2GP-PLYP-D3(BJ) against ωB97M-V": {"on_each_member's_sign": {"agree": 3, "disagree": 0}, "on_each_pair's_order": {"agree": 3, "disagree": 0}, "mean_difference": 0.0433, "mean_absolute_difference_as_percent_of_the_mean_size": 0.4, "mean_absolute_difference_in_changes_between_members_as_percent_of_their_mean_size": 5.3}, "CCSD(T) against ωB97M-V": {"on_each_member's_sign": {"agree": 3, "disagree": 0}, "on_each_pair's_order": {"agree": 3, "disagree": 0}, "mean_difference": 0.137, "mean_absolute_difference_as_percent_of_the_mean_size": 1.2, "mean_absolute_difference_in_changes_between_members_as_percent_of_their_mean_size": 1.2}}}, {"quantity": "the threshold at 0 K of dissociative attachment, with the electron on what remains, in eV", "methods_and_checks": ["A threshold is the least energy that an electron has to bring for the parts at rest, with no barrier or resonance calculated, and a negative one means that the step gives out energy. Single points in PySCF, in a triple-zeta basis with diffuse functions (quadruple zeta for CCSD(T)), on ωB97X-D3(BJ) structures, with a shared spin–orbit shift and, unless the value is vertical, zero-point energy. A member may never have been made. Each ion has the lowest form that any start reached. Other isomers weren't searched for, and may lie lower. Thresholds of attachment aren't checked against measurements."], "members": [{"member": "e⁻ + HfCl2(OMe) → HfCl2⁻ + OCH3", "ωB97M-V": 3.83, "PBE0-D3(BJ)": 3.9, "r²SCAN-D4": 4.07, "B2GP-PLYP-D3(BJ)": 4.02, "CCSD(T)": 3.93}, {"member": "e⁻ + HfCl(OMe)2 → HfCl(OMe)⁻ + OCH3", "ωB97M-V": 4.23, "PBE0-D3(BJ)": 4.25, "r²SCAN-D4": 4.39, "B2GP-PLYP-D3(BJ)": 4.41, "CCSD(T)": 4.32}, {"member": "e⁻ + Hf(OMe)3 → Hf(OMe)2⁻ + OCH3", "ωB97M-V": 4.61, "PBE0-D3(BJ)": 4.58, "r²SCAN-D4": 4.69, "B2GP-PLYP-D3(BJ)": 4.78, "CCSD(T)": 4.68}], "agreement": {"margin": 0.05, "all methods": {"on_each_member's_sign": {"agree": 3, "disagree": 0}, "on_each_pair's_order": {"agree": 3, "disagree": 0}}, "PBE0-D3(BJ) against ωB97M-V": {"on_each_member's_sign": {"agree": 3, "disagree": 0}, "on_each_pair's_order": {"agree": 3, "disagree": 0}, "mean_difference": 0.02, "mean_absolute_difference_as_percent_of_the_mean_size": 0.9, "mean_absolute_difference_in_changes_between_members_as_percent_of_their_mean_size": 12.8}, "r²SCAN-D4 against ωB97M-V": {"on_each_member's_sign": {"agree": 3, "disagree": 0}, "on_each_pair's_order": {"agree": 3, "disagree": 0}, "mean_difference": 0.16, "mean_absolute_difference_as_percent_of_the_mean_size": 3.8, "mean_absolute_difference_in_changes_between_members_as_percent_of_their_mean_size": 20.5}, "B2GP-PLYP-D3(BJ) against ωB97M-V": {"on_each_member's_sign": {"agree": 3, "disagree": 0}, "on_each_pair's_order": {"agree": 3, "disagree": 0}, "mean_difference": 0.18, "mean_absolute_difference_as_percent_of_the_mean_size": 4.3, "mean_absolute_difference_in_changes_between_members_as_percent_of_their_mean_size": 2.6}, "CCSD(T) against ωB97M-V": {"on_each_member's_sign": {"agree": 3, "disagree": 0}, "on_each_pair's_order": {"agree": 3, "disagree": 0}, "mean_difference": 0.0867, "mean_absolute_difference_as_percent_of_the_mean_size": 2.1, "mean_absolute_difference_in_changes_between_members_as_percent_of_their_mean_size": 3.8}}}]}